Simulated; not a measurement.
{"formula": "Li3P", "space_group": "P6_3/mmc", "property": "point defect", "of": {"defect": "O on P's site"}, "method": {"name": "HSE06 supercell at one k-point, with the atoms held where r²SCAN left them after a search in PBEsol, and corrected for its size", "program": "VASP 6.6.1, with our DFT code for the band gap and the permittivities, and pydefect 0.10.1 for the correction"}, "notes": ["Charges from +1 to −1 were calculated, in a supercell of 64 atoms whose images lie 10.5 Å apart. There, at one mean-value k-point, away from Γ, VASP relaxed eleven defect structures with PBEsol, and then, with r²SCAN, the best at each charge that the defect held. A relaxation stops, often at its first step in the second functional, once it is predicted to gain under 4 meV more in the first or 8 meV in the second, and that gain is counted. One that runs out of steps may have up to 50 meV left. The size correction (after Kumagai and Oba) uses a static permittivity of 10.9 to 11.0 by axis.", "Only the nearest neighbours are listed, so longer bonds may be left out.", "A shallow level's depth isn't the hybrid's own, since the model takes its mass and permittivity from the study in r²SCAN."], "caution": "The crystal's structure or ground state is in some doubt; see the notes after the results.", "structure": {"cell": {"a": 4.229, "c": 7.557}, "sites": [["Li", "2b", 0, 0, 0.25], ["Li", "4f", "1/3", "2/3", 0.5843], ["P", "2c", "1/3", "2/3", 0.25]], "relaxed_in": "r²SCAN", "starting_structure": "a measured one from the Crystallography Open Database"}, "values": {"host_band_gap_eV": 1.3, "stable_charges": [1, 0], "transition_levels": [{"charges": "+1/0", "above_valence_band_eV": 1.27, "below_conduction_band_eV": 0.04, "kind": "shallow donor"}]}, "ground_state": {"method": "r²SCAN", "program": "our DFT code", "energy_above_hull_meV_per_atom": 0, "magnetic_order": "none"}, "notes_on_the_results": {"notes": ["VASP then ran HSE06 on three of the defect's structures and on the perfect cell, with the atoms held. Those are the states that were stable in r²SCAN or might become so, and the hybrid hasn't tested any other charge. The valence-band top is the perfect cell's highest level, moved by r²SCAN's step from its k-point to the true top, and the gap of 1.3 eV is HSE06's by our DFT code.", "As the Fermi level rises through the gap, the defect's charge goes from +1 to 0. (+1/0) is shallow: no deeper state of its electron was found, and a hydrogen-like model with a calculated band mass of 0.32 free-electron masses binds it by roughly 0.036 eV. No negative state was found to be stable in the gap.", "Counting from the valence-band top, the study from r²SCAN's energies, in the same gap, has (+1/0) shallow, about 0.036 eV from the conduction-band bottom by a hydrogen-like model.", "At a charge of +1, it has 5 Li at 1.96 to 2.09 Å, where P had 11 Li at 2.44 to 2.74 Å (of which 6 Li are now 3.07 to 3.13 Å away).", "At a charge of −1 the extra electrons spread widely from each of the search's usual starting structures that settled in PBEsol, whose conduction band lies too low. So four distorted starting structures were relaxed again at a k-point where that band lies 0.78 eV higher. The lowest structure that kept those electrons localised was relaxed in r²SCAN at the usual k-point, and kept them there too.", "The remaining notes are on the crystal's structure and ground state.", "Learned potentials relaxed some other structures of this formula and put them higher, and DFT didn't calculate them, so one may still be lower.", "At its size, the gap in r²SCAN is typically 20 to 40% too narrow, by our tests, and can be under half the real one."], "on_the_method": {"known_error": "Twenty donors' levels were 0.13 eV from measured ones on average, but the eight deeper than 0.1 eV were 0.3 off and the worst 1.2."}}, "run_times": {"this_property": ["Our DFT code, r²SCAN single point (8 atoms, 108 k-points): 4 s on 4 vCPUs (Intel Xeon).", "Our DFT code, HSE06 single point with band energies (8 atoms, 196 k-points, bands at 2 k-points): 25 s on 16 vCPUs (Intel Xeon).", "Our DFT code, r²SCAN single point with band energies (8 atoms, 196 k-points, bands at 4 k-points): 6 s on 4 vCPUs (Intel Xeon).", "Our DFT code, r²SCAN DFPT Γ-point phonons, permittivity and Born charges with their ground state (8 atoms, 196 k-points, further k-points of its own for the field's response): 17 s on 16 vCPUs (Intel Xeon).", "pydefect, finite-size charge corrections, 12 runs: 2 to 3 s each on 4 vCPUs, summing to 27 s.", "Its runs, timed or not, include those on the perfect crystal, and the semilocal search for the defect's structures."]}}